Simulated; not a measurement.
{"formula": "C10H8Cl2N2OPb", "space_group": "C2", "property": "surface energy and band edges", "of": {"face": "(0 0 1)", "terminations": ["half a plane of Pb, with H at 0.36 Å beneath it as cut", "half a plane of Pb, with H at 0.36 Å beneath it as cut"]}, "method": {"name": "r²SCAN+rVV10 on a slab", "program": "dft"}, "notes": ["The cut leaves half of one plane on each side, and a face that ends in a whole plane can have very different values.", "The cut breaks 6.0 Pb–Cl (2.81 to 2.97 Å) and 3.0 N–Pb (2.64 Å) bonds per nm², for the two new faces together.", "The slab's two sides end in the same planes, but their atoms may lie differently, so its energy and stress are their means, and any pair of numbers has one for each.", "The slab is bare and stoichiometric. A learned potential (PET-OMat) chose its cut and starting positions, from which r²SCAN+rVV10 relaxed it, with its middle held.", "The values leave out spin–orbit coupling.", "The remaining notes are on the crystal's structure and ground state.", "The gap in r²SCAN+rVV10 is typically 20 to 30% too narrow, by our tests."], "caution": "Some of these results are doubtful; see the notes after them.", "values": {"mean_surface_energy_J_per_m2": null, "ionisation_energy_eV": null, "electron_affinity_eV": null}, "structure": {"cell": {"a": 16.554, "b": 3.995, "c": 17.797, "beta": 94.62}, "sites": [["N", "4c", 0.1162, 0, 0.4104], ["N", "4c", 0.1688, 0.0052, 0.8957], ["H", "4c", 0.04, 0.7476, 0.332], ["H", "4c", 0.077, 0.1883, 0.8219], ["H", "4c", 0.1186, 0.8704, 0.2252], ["H", "4c", 0.1392, 0.9753, 0.7084], ["H", "4c", 0.1668, 0.0767, 0.1405], ["H", "4c", 0.1992, 0.2623, 0.4799], ["H", "4c", 0.213, 0.911, 0.6208], ["H", "4c", 0.2366, 0.3041, 0.0355], ["Pb", "2a", 0, 0.0919, 0], ["Pb", "2b", 0, 0.8841, 0.5], ["C", "4c", 0.0953, 0.8948, 0.3402], ["C", "4c", 0.1402, -0.0342, 0.2801], ["C", "4c", 0.1331, 0.0477, 0.825], ["C", "4c", 0.1696, 0.9276, 0.7636], ["C", "4c", 0.1846, 0.1777, 0.4224], ["C", "4c", 0.2109, 0.1571, 0.2915], ["C", "4c", 0.2236, 0.2059, 0.1533], ["C", "4c", 0.2334, 0.2603, 0.3655], ["C", "4c", 0.2386, 0.8288, 0.9067], ["C", "4c", 0.2439, 0.7588, 0.7725], ["O", "4c", 0.1385, 0.1428, 0.9538], ["Cl", "4c", 0.0395, 0.5983, 0.1137], ["Cl", "4c", 0.0824, 0.355, 0.595]], "relaxed_in": "r²SCAN+rVV10", "starting_structure": "a measured one from the Crystallography Open Database", "slab": {"atoms": 192, "thickness_A": 35.5, "surface_cell": {"a": 8.51, "b": 7.99, "gamma": 76.4}}}, "ground_state": {"method": "r²SCAN+rVV10", "program": "dft", "energy_above_hull_meV_per_atom": 278, "magnetic_order": "none"}, "notes_on_the_results": {"notes": ["More than 3.5 Å below the face, neighbouring atoms move 0.5 Å against each other as the slab relaxes, so it may no longer be a piece of this crystal. So its figures are unreliable, and none is given as a value."], "on_the_method": {"known_error": "None applies, since it gives no value."}}, "run_times": {"this_property": ["The learned potential PET-OMat, first guess at the structure, which DFT may not use (48 atoms): 22 s on 4 vCPUs (Intel Xeon).", "The learned potential PET-OMat, screening and relaxations of candidate slabs, 4 runs: from 3.9 min (at most 128 atoms, 1 face) to 12 min (at most 200 atoms, 8 faces) on 16 vCPUs, summing to 30 min.", "r²SCAN+rVV10 relaxation in a fixed cell, 8 runs (cell with vacuum): from 22 s (96 atoms, 5 k-points, 6 steps) to 8.8 min (192 atoms, 6 k-points, 21 steps) on 16 vCPUs, summing to 22 min.", "r²SCAN+rVV10 single point, 16 runs: from 8 s (48 atoms, 30 k-points) to 2.1 min (192 atoms, 9 k-points, cell with vacuum) on 16 vCPUs, summing to 12 min.", "r²SCAN+rVV10 single point with band energies, 6 runs: from 6 s (48 atoms, 12 k-points, bands at 1 k-point) to 5.3 min (144 atoms, 12 k-points, bands at 26 k-points, cell with vacuum) on 16 vCPUs (Intel Xeon), summing to 16 min.", "HSE06 single point with band energies (48 atoms, 20 k-points, bands at 3 k-points): 57 s on 32 vCPUs (AMD EPYC).", "HSE06 single point (96 atoms, 4 k-points, cell with vacuum): 4.5 min on 16 vCPUs (Intel Xeon).", "Together these used 23 vCPU-hours.", "These runs were for 4 cuts of its faces together."]}}